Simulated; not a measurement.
{"what": "The least recoil energy that knocks SiF₂(OH) off a surface, as in sputtering and in the ion step of plasma atomic layer etching", "surface": "a rearranged form of amorphous SiO₂ with OH, then modified (added HF: 6 in the cell, or 4.1 per nm²)", "kick": "It's given to the group SiF₂(OH), led by its Si, along the outward normal. All its atoms get the same velocity, whereas a real collision usually hits one. Of a recoil of the Si alone, only 34% would be the motion of the group as a whole, so its threshold could be quite different.", "series": "Other records change the material, its ending, the modifier, its coverage, the kicked atoms or the angle.", "method": "Born–Oppenheimer molecular dynamics in plane-wave PAW DFT, with r²SCAN in VASP, a cutoff of 400 eV and no dipole correction. It has Γ alone, Gaussian smearing of 0.08 eV, whose free energy it follows, and the PAW files F, H, O and Si.", "search": "The kicked atoms are given one common velocity, and the rest start still, at 0 K. Velocity Verlet moves them on VASP's forces, with no thermostat and a time step that keeps each move under about 0.1 Å. As bonds stretch, the electrons are solved again from spin-polarised starts, and a lower state is taken. A trial near the threshold then goes back to about where that state became the lower. The energy that it still gains is added to the outward motion of the kicked atoms and their ligands. A trial ends once the leading atom has turned back, or has come clear, with whatever it carries, by 2.5 Å more than the covalent radii's sum and at least 4 Å, or by 0.8 Å less once it's over the whole slab and pulled by under 0.2 eV/Å. One that does neither in 1.6 ps or 700 steps, or that nears the slab's next image, counts as not leaving. One that is clear counts as leaving if it has energy to spare. That is its kinetic energy along the normal, less the binding that remains and the numerical drift of the total energy, of which a hot molecule, or one with atoms that weren't kicked, is charged only its rise's share. The binding comes from the slab and the fragment calculated apart, each neutral and as it stands. Kicks are tried until one that takes it off and one that doesn't lie within 6%. That assumes that a stronger kick never does less, which can fail where the atom runs into others or can take them with it. Where that seemed likely, a weaker kick was tried too.", "limits": "This is one site and one direction, and counts only the first flight. What leaves is taken to be neutral, and the electrons stay in their lowest state that was found. Their total spin is free to change, which a real flight may be too quick for, and would then cost more. There are no vibrations, which would spread the threshold, and no spin–orbit coupling, which would lower it for a heavy open-shell atom. It isn't the ion energy at which sputtering begins, since an ion passes on only part of its energy, and that has to be turned outwards.", "check_against_measurements": "Three thresholds in r²SCAN were checked against electron-beam damage. A threshold's largest part is the energy to free an atom, which was checked by 24 elements' cohesive energies, without zero-point or spin–orbit terms. In r²SCAN those are a mean of 0.36 eV (6%) off, and the differences between elements 0.51 eV (25%), of which 94% have the right sign. The three thresholds meet the marks that were set beforehand, and those differences miss theirs, of 20%. Neither check has a surface of this sort, so it's unchecked.", "slab": "F₆H₁₈O₆₀Si₂₉, over 145 Å². The slab was cut from a glass that the learned potential PET-MAD-S 1.6 quenched from the melt, and that r²SCAN+rVV10 relaxed to zero stress. Its lower part is held, and the cut bonds there are capped with H or OH. That potential chose which silanols to condense, and annealed the top, and r²SCAN+rVV10 then chose among several forms. This is one patch of 1.5 nm² of one glass, whose sites differ from each other and from other patches'. It has strained small rings, and hollows about 5 Å deep. All that, and any count in its name, describes the surface as it was first made. A further search with nothing added, on learned potentials and then in DFT, found a rearranged form, which is the start here. Its energy against the first, in eV a cell, is -1.62 in r²SCAN+rVV10, -2.00 in RPBE and -1.62 in rev-vdW-DF2. Back bonds broken: 3 Si–O. New ones: 2 Si–O. A real surface needn't have this form. The modified layer is the lowest, in r²SCAN+rVV10 in our DFT code, of those that learned potentials proposed after 7,510 trial structures. A plasma leaves a layer that is less ordered, and often thicker. Its lattice is r²SCAN+rVV10's, from our DFT code. Its free atoms were relaxed in r²SCAN in VASP, to a largest force of 0.04 eV/Å.", "threshold_in_r²SCAN": {"eV": 14.9, "between_eV": [14.53, 15.33], "found": "as the middle of those two kicks, to within 2.7%", "the_Si_leaves_just_above_it_as": "SiF₂(OH)", "ratio_to_the_frozen_removal_energy": 2.06, "note": "After a kick of 14.53 eV, SiF₂(OH)₂ comes clear, but too slowly along the normal to get away. It then still has 1.1 eV of sideways motion, and wasn't followed further, so it might bounce off, and a kick under this threshold remove it in the end."}, "the_kicked_atoms": {"about": "In r²SCAN, before the kick. Bonds are judged by distance, up to 1.25 times the covalent radii's sum, but none is counted between a compound's cations, and only one for an H on a non-metal. Bader's charges scatter by about 0.1 e between like atoms.", "kicked_mass_Da": 83.1, "depth_of_the_Si_under_the_highest_atom_Å": 2.76, "bonds_to_the_rest_Å": {"Si–O": [1.6]}, "bonds_within_the_group_Å": {"Si–O": [1.62], "Si–F": [1.58, 1.59], "O–H": [1.0]}, "Bader_charges_e": {"the_kicked_Si": 3.25, "the_whole_group": 0.78, "mean_of_the_atoms_that_hold_it": {"O": -1.62}}, "the_slab's_gap_on_these_k_points_eV": 6.57}, "frozen_removal_energy": {"about": "The energy to take the kicked atoms far away with every atom frozen, theirs and the slab's, as single points on the r²SCAN structure. The slab and the free atoms are each neutral, and each the lowest that a few starting spins led to. The other methods start from r²SCAN's electronic states, and only rVV10 has long-range dispersion. Nothing relaxes, so it's more than a desorption energy.", "eV": {"r²SCAN": 7.25, "r²SCAN+rVV10": 7.5, "PBEsol": 7.29, "RPBE": 6.27, "HSE06": 7.06}, "the_methods": "agree that it costs energy", "spread_eV": 1.24, "spread_%_of_r²SCAN's": 17.1, "moments_in_r²SCAN_μB": {"free SiF₂(OH)": 1, "the slab that is left": 1.0}}, "trials_in_r²SCAN": [{"kick_eV": 10.44, "outcome": "the Si turned back", "after_fs": 126, "steps_calculated": 84, "highest_rise_of_the_group's_centre_Å": 2.28, "drift_of_the_total_energy_%_of_the_kick": 2.5}, {"kick_eV": 13.05, "outcome": "the Si turned back, while still moving fast sideways", "others_that_flew_clear_and_were_taken_out": ["H₂O, with 0.08 eV along the normal"], "after_fs": 405, "steps_calculated": 386, "highest_rise_of_the_group's_centre_Å": 4.41, "drift_of_the_total_energy_%_of_the_kick": 11.0}, {"kick_eV": 14.53, "outcome": "SiF₂(OH)₂ comes clear, but would fall back", "others_that_flew_clear_and_were_taken_out": ["H₂O, with 0.09 eV along the normal"], "after_fs": 379, "steps_calculated": 384, "highest_rise_of_the_group's_centre_Å": 5.08, "binding_that_remains_eV": 0.05, "spare_eV": -0.07, "gained_by_changes_of_spin_state_eV": 0.01, "drift_of_the_total_energy_%_of_the_kick": 8.1}, {"kick_eV": 15.33, "outcome": "SiF₂(OH) leaves", "after_fs": 550, "steps_calculated": 367, "highest_rise_of_the_group's_centre_Å": 6.35, "kinetic_energy_along_the_normal_eV": 0.17, "binding_that_remains_eV": 0.05, "spare_eV": 0.08, "gained_by_changes_of_spin_state_eV": 0.01, "drift_of_the_total_energy_%_of_the_kick": 1.0}, {"kick_eV": 16.31, "outcome": "SiF₂(OH) leaves", "after_fs": 222, "steps_calculated": 151, "highest_rise_of_the_group's_centre_Å": 6.61, "kinetic_energy_along_the_normal_eV": 2.31, "binding_that_remains_eV": 0.12, "spare_eV": 2.21, "gained_by_changes_of_spin_state_eV": 0.03, "drift_of_the_total_energy_%_of_the_kick": -0.3}], "the_slowest_flight_that_left": {"about": "In r²SCAN, after the kick of 15.33 eV. The rise, the kinetic energy and the pull are along the normal, for the centre of mass of the kicked atoms with any ligands that hung on them, less any that have broken away. Their moment is that within the PAW spheres, which hold only part of it.", "columns": ["fs", "rise_Å", "kinetic_energy_eV", "the_cell's_potential_energy_eV", "pull_back_eV_per_Å", "moment_μB"], "rows": [[8.8, 0.51, 13.29, 1.72, 5.82, 0.0], [19.3, 1.06, 10.03, 3.73, 5.83, 0.0], [29.8, 1.53, 7.46, 5.42, 5.32, 0.0], [43.3, 2.03, 4.85, 7.38, 4.92, 0.0], [59.8, 2.51, 2.62, 8.97, 4.19, 0.0], [85.3, 3.01, 0.98, 11.01, 2.37, 0.0], [131.8, 3.51, 0.26, 12.15, 0.62, 0.27], [200.8, 4.0, 0.21, 9.27, 0.0, 0.46], [271.3, 4.5, 0.21, 11.35, 0.03, 0.47], [343.3, 5.0, 0.2, 10.73, 0.0, 0.42], [418.3, 5.51, 0.18, 10.68, 0.11, 0.46], [494.8, 6.0, 0.17, 11.01, 0.08, 0.48]], "hardest_pull_eV_per_Å": 6.19, "at_a_rise_of_Å": 0.83, "as_SiF₂(OH)_comes_clear": {"angle_from_the_normal_deg": 60, "kinetic_energy_of_its_sideways_motion_eV": 0.49, "kinetic_energy_of_its_rotation_and_vibration_eV": 0.43, "kinetic_energy_of_the_slab_eV": 3.66, "largest_move_of_an_atom_of_the_slab_Å": 3.61}}, "tests_of_the_method": {"The frozen removal energy in r²SCAN on a shifted 2×2 mesh": {"eV": 7.25, "difference_eV": 0.0, "difference_%": 0.0}}, "structure": {"about": "In Å, with atoms counted from 0.", "cell": [[12.048, 0.0, 0.0], [-0.184, 12.041, 0.0], [0.0, 0.0, 26.2]], "symbols": ["O", "Si", "Si", "Si", "O", "Si", "O", "O", "O", "O", "O", "O", "O", "O", "O", "O", "Si", "Si", "Si", "Si", "Si", "O", "O", "O", "O", "O", "H", "H", "O", "O", "H", "H", "H", "H", "Si", "Si", "O", "O", "O", "O", "O", "Si", "O", "O", "Si", "O", "O", "O", "Si", "O", "Si", "O", "Si", "Si", "Si", "Si", "O", "O", "O", "Si", "O", "O", "O", "O", "Si", "O", "O", "O", "O", "Si", "O", "O", "O", "O", "Si", "O", "Si", "O", "Si", "Si", "O", "Si", "Si", "O", "O", "O", "Si", "O", "O", "O", "O", "O", "O", "O", "O", "H", "F", "H", "H", "F", "F", "H", "H", "F", "H", "F", "H", "F", "H", "H", "H", "H", "H"], "positions": [[8.161, 3.645, 3.092], [6.606, 3.958, 3.436], [6.571, 8.685, 3.449], [0.771, 0.764, 3.654], [7.192, 10.182, 3.744], [9.444, 3.98, 4.027], [5.076, 8.57, 4.086], [7.549, 7.546, 4.092], [5.941, 2.668, 4.148], [2.237, 0.405, 4.21], [6.488, 5.182, 4.481], [9.145, 0.083, 4.704], [11.695, 0.874, 4.784], [9.067, 5.368, 4.81], [3.884, 10.753, 4.875], [9.703, 2.679, 4.951], [7.654, 6.183, 4.968], [7.948, 10.878, 5.0], [10.2, 1.178, 5.301], [4.285, 9.267, 5.312], [3.326, 0.06, 5.346], [8.806, 9.659, 5.647], [2.968, 8.441, 5.835], [6.863, 11.426, 6.101], [5.329, 9.28, 6.562], [2.308, 11.819, 6.685], [5.891, 4.253, 2.189], [6.495, 8.504, 2.0], [0.771, 2.226, 2.933], [0.269, 11.59, 2.618], [10.634, 4.226, 3.212], [2.94, 4.14, 3.884], [1.397, 2.37, 2.221], [11.44, 11.547, 2.236], [2.917, 4.265, 5.359], [5.323, 2.526, 5.64], [4.449, 1.172, 5.646], [2.804, 5.845, 5.647], [4.326, 3.748, 5.971], [1.731, 3.45, 6.134], [7.365, 6.43, 6.536], [2.927, 7.056, 6.685], [6.52, 2.589, 6.723], [10.241, 1.069, 6.916], [9.181, 9.542, 7.236], [4.318, 7.038, 7.533], [10.66, 10.075, 7.574], [11.603, 3.197, 7.601], [1.176, 3.198, 7.648], [9.084, 8.002, 7.677], [7.016, 11.519, 7.716], [8.92, 3.141, 7.892], [5.121, 8.389, 7.929], [7.791, 7.071, 7.948], [10.316, 2.298, 7.988], [7.449, 2.457, 8.034], [1.735, 6.944, 7.767], [7.772, 0.886, 8.246], [8.094, 10.385, 8.114], [2.078, 0.192, 8.18], [1.749, 1.784, 8.225], [0.614, 11.372, 8.617], [6.554, 7.961, 8.521], [1.637, 4.424, 8.601], [11.45, 10.38, 8.955], [5.591, 11.396, 8.434], [4.24, 9.28, 8.976], [8.202, 5.992, 9.064], [3.107, 11.792, 9.161], [1.598, 5.973, 9.068], [6.669, 3.017, 9.332], [-0.124, 8.991, 9.617], [10.512, 1.716, 9.474], [10.488, 11.147, 10.019], [4.4, 10.852, 9.372], [12.28, 6.384, 9.807], [5.695, 11.891, 11.872], [9.965, 7.393, 10.477], [10.633, 0.6, 10.625], [8.979, 6.114, 10.482], [2.727, 7.936, 12.111], [6.583, 2.784, 10.928], [3.48, 6.653, 11.478], [4.8, 10.941, 10.932], [5.98, 1.324, 11.255], [9.837, -3.906, 13.722], [11.559, 7.669, 10.479], [4.49, 9.09, 13.736], [2.827, 6.209, 10.091], [7.17, 11.269, 12.083], [9.419, 0.753, 11.679], [7.211, 8.804, 12.784], [9.77, 4.786, 10.876], [8.012, 2.953, 11.669], [11.981, 7.866, 12.036], [3.304, 8.458, 12.739], [4.947, 11.966, 13.277], [9.663, 7.321, 14.239], [7.029, 8.119, 12.12], [5.608, 3.892, 11.478], [3.441, 5.441, 12.488], [7.238, 10.283, 12.314], [10.651, -3.93, 13.181], [5.008, 7.016, 11.247], [4.438, 10.039, 13.912], [7.841, 6.419, 11.566], [12.934, 7.98, 12.233], [11.986, 0.893, 11.395], [8.383, 14.173, 11.768], [9.205, 4.051, 11.205], [8.1, 8.555, 13.156], [5.43, 8.91, 13.538], [8.731, 0.051, 11.832]], "held_atoms": [0, 1, 2, 3, 4, 5, 6, 7, 8, 9, 10, 11, 12, 13, 14, 15, 16, 17, 18, 19, 20, 21, 22, 23, 24, 25, 26, 27, 28, 29, 30, 31, 32, 33], "kicked_atoms": [82, 80, 95, 100, 103], "direction_of_the_kick": [0, 0, 1], "moves_of_over_0.2_Å_by_the_end_of_the_trial_at_15.33_eV": {"O 36": [-0.19, 0.15, -0.02], "O 38": [0.17, 0.11, -0.08], "O 39": [0.1, -0.2, -0.05], "O 40": [0.09, -0.22, 0.02], "Si 41": [-0.17, -0.01, -0.14], "O 42": [-0.09, -0.19, 0.05], "O 45": [-0.22, -0.02, -0.08], "O 49": [0.03, -0.06, -0.22], "O 56": [-0.3, 0.04, -0.3], "O 61": [0.23, -0.22, -0.05], "O 62": [-0.01, -0.18, -0.09], "O 63": [-0.24, 0.08, -0.16], "O 67": [0.19, 0.16, 0.04], "Si 69": [-0.14, 0.07, -0.28], "O 71": [-0.21, 0.19, 0.25], "O 72": [-0.16, 0.34, 0.03], "O 73": [0.23, 0.44, -0.13], "O 75": [0.28, 0.27, 0.2], "Si 76": [-0.29, -0.04, 0.03], "O 77": [0.04, 0.11, 0.27], "Si 78": [0.0, 0.34, -0.01], "Si 79": [-0.44, 0.68, 0.15], "O 80": [-3.47, -5.34, 6.56], "Si 81": [-0.28, -0.15, -0.03], "Si 82": [-5.34, -3.21, 6.38], "O 83": [-0.22, -0.12, 0.06], "O 84": [-0.39, -0.1, -0.11], "O 85": [0.2, 0.54, 1.2], "Si 86": [0.04, 0.14, 0.25], "O 87": [1.0, -0.78, 2.24], "O 88": [0.07, 0.07, -0.49], "O 89": [-0.21, 0.12, -0.06], "O 91": [0.47, 0.47, 0.43], "O 92": [-1.3, 0.84, 0.82], "O 93": [-0.45, -0.09, 0.19], "O 94": [0.01, 0.09, 0.3], "H 95": [-3.15, -6.01, 5.59], "F 96": [-0.34, -0.07, 0.0], "H 97": [0.01, 0.53, 1.15], "H 98": [-0.07, 0.65, 1.51], "F 99": [-0.22, -0.1, 0.01], "F 100": [-4.91, -0.56, 4.95], "H 101": [-0.03, 0.26, 0.2], "H 102": [0.02, 0.33, 1.04], "F 103": [-8.09, -3.57, 7.56], "H 104": [0.68, -2.5, 2.52], "F 105": [-0.37, 1.54, -0.78], "H 106": [-0.04, -0.37, 0.24], "F 107": [0.07, 0.46, -0.16], "H 108": [-0.26, 0.11, 0.11], "H 109": [-1.33, 0.81, 0.48], "H 110": [0.38, 0.57, 0.6], "H 111": [-0.4, 0.17, 2.79]}}, "run_times": ["r²SCAN relaxation in VASP (113 atoms): 1,162 s on 32 vCPUs (AMD EPYC).", "single point in VASP (r²SCAN), 7 runs (103 to 113 atoms): 102 to 583 s each on 32 vCPUs (AMD EPYC, Intel Xeon).", "single points of a free atom or molecule in VASP, in several spin states (r²SCAN), 4 runs (5 to 7 atoms): 46 to 86 s each on 16 vCPUs (AMD EPYC).", "a leg of a r²SCAN trajectory in VASP, 22 runs (113 atoms): 165 to 5,172 s each on 32 vCPUs (AMD EPYC, Intel Xeon).", "single points in VASP (r²SCAN, r²SCAN+rVV10, PBEsol, RPBE), 2 runs (108 to 113 atoms): 169 to 950 s each on 32 vCPUs (AMD EPYC).", "single points of a free atom or molecule in VASP, in several spin states (r²SCAN, r²SCAN+rVV10, PBEsol, RPBE) (5 atoms): 93 s on 16 vCPUs (AMD EPYC).", "r²SCAN single point in VASP, with Bader's charges by critic2 (113 atoms): 114 s on 32 vCPUs (Intel Xeon).", "single points in VASP (r²SCAN, HSE06), 2 runs (108 to 113 atoms): 379 to 671 s each on 32 vCPUs (AMD EPYC, Intel Xeon).", "single points of a free atom or molecule in VASP, in several spin states (r²SCAN, HSE06) (5 atoms): 90 s on 16 vCPUs (AMD EPYC)."]}